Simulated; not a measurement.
{"formula": "RbCuMnS2", "space_group": "I-4m2", "property": "altermagnetism and spin splitting", "method": {"name": "r²SCAN", "program": "dft", "known_error": "Its classing of a given order agreed with a second analysis for all 137 antiferromagnets in our tests, so it is as sure as the calculated order and structure."}, "notes": ["In the calculated order, spins are opposed in all of the Mn–Mn pairs at 3.96 Å and in none at 5.60 Å. The real crystal's pattern can be another.", "The remaining notes are on the crystal's structure and ground state.", "r²SCAN can choose the wrong magnetic order, or give one to a crystal that really has none."], "caution": "The crystal's structure or ground state is in some doubt; see the notes after the results.", "values": {"is_altermagnet": false, "largest_spin_moment_within_a_sphere_μB": 3.97}, "structure": {"cell": {"a": 3.961, "c": 13.666}, "sites": [["Rb", "2a", 0, 0, 0], ["Cu", "2c", 0, 0.5, 0.25], ["Mn", "2d", 0, 0.5, 0.75], ["S", "4e", 0, 0, 0.3491]], "relaxed_in": "r²SCAN", "starting_structure": "a calculated one from the Materials Project"}, "ground_state": {"method": "r²SCAN", "program": "dft", "energy_above_hull_meV_per_atom": 0, "magnetic_order": "antiferromagnetic"}, "notes_on_the_results": {"notes": ["It isn't an altermagnet, since a translation takes one spin's atoms to the other's, which makes the two spins' bands the same at every k-point. None of the orders that were searched is one.", "The remaining notes are on the crystal's structure and ground state.", "Without a U, the gap in r²SCAN of a compound with moments on an open d shell can be several times too narrow."]}}